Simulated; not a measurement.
{"formula": "LiCd2IO6", "space_group": "R-3", "property": "spin–orbit splittings at the band edges", "method": {"name": "r²SCAN with spin–orbit coupling", "program": "dft", "known_error": "In our tests on 11 semiconductors with no atom heavier than tellurium, r²SCAN's split-off energies were typically 5% under the measured ones (in Carrier and Wei, arXiv:cond-mat/0403409), while its gaps are usually too narrow, and its spin splittings have had only one test against measurement (Sakano et al., arXiv:1205.3005)."}, "notes": ["The bands, and so the gap, were made self-consistent with spin–orbit coupling, with no atom moved.", "The crystal has an inversion, which with time reversal keeps every level twofold, so no band's spins are split.", "The remaining notes are on the crystal's structure and ground state.", "The gap of an oxide of Zn, Cd, In or tetravalent Sn in r²SCAN is often half the real one."], "structure": {"cell": {"a": 5.468, "c": 13.473}, "sites": [["Li", "3a", 0, 0, 0], ["Cd", "6c", 0, 0, 0.2585], ["I", "3b", 0, 0, 0.5], ["O", "18f", 0.0304, 0.4159, 0.2478]], "relaxed_in": "r²SCAN", "starting_structure": "a calculated one from the Alexandria database"}, "values": {"r²SCAN_gap_without_the_coupling_eV": 2.26, "r²SCAN_gap_with_the_coupling_eV": 2.26, "valence_top_at": "Γ", "conduction_bottom_at": "Γ", "valence_spin_splitting_meV": 0, "valence_spin_splitting_coefficient_α_eV_Å": 0, "conduction_spin_splitting_meV": 0, "conduction_spin_splitting_coefficient_α_eV_Å": 0}, "ground_state": {"method": "r²SCAN", "program": "dft", "energy_above_hull_meV_per_atom": 0, "magnetic_order": "none"}, "notes_on_the_results": {"notes": ["Without the coupling, neither edge is a threefold level that lies clear of the other bands, so no split-off energy is given."]}, "run_times": {"this_property": ["r²SCAN+SOC single point with band energies (10 atoms, 98 k-points, with a search for the band edges over many further k-points): 13 s on 16 vCPUs (Intel Xeon)."]}}